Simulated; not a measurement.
{"formula": "MnS", "space_group": "Fm-3m", "property": "Bader charges", "method": {"name": "r²SCAN, with Bader's analysis of the density", "program": "our DFT code", "known_error": "In our tests on over 100 crystals, our DFT code's and VASP's mean charges of an element differed by 0.01 e in the median, and by about 0.3 e at most, in perchlorates, where our DFT code's match a calculation with all the electrons."}, "notes": ["A Bader charge is not an oxidation state: in a salt it's usually smaller, and in an alloy it also counts how the atoms share the space.", "Our own script averages the atoms' charges, and gives any maximum of the density on a bond between two like atoms of a non-metal or metalloid to those atoms.", "The remaining notes are on the crystal's structure and ground state.", "A real form can lie above another if it is made at high pressure or temperature. DFT can also misrank two forms, as r²SCAN puts rutile above anatase, and hcp Co above bcc.", "The competing phase MnS in space group F-43m has its ions in tetrahedra, and isn't the usual form, which is rock salt.", "r²SCAN can choose the wrong magnetic order, or give one to a crystal that really has none."], "caution": "The crystal's structure or ground state is in some doubt; see the notes after the results.", "structure": {"cell": {"a": 5.169}, "sites": [["Mn", "4a", 0, 0, 0], ["S", "4b", 0.5, 0.5, 0.5]], "relaxed_in": "r²SCAN", "starting_structure": "a measured one from the Crystallography Open Database"}, "values": {"mean_charges_e": {"Mn": 1.28, "S": -1.28}, "mean_basin_volumes_Å3": {"Mn": 11.2, "S": 23.3}}, "ground_state": {"method": "r²SCAN", "program": "our DFT code", "energy_above_hull_meV_per_atom": 45, "magnetic_order": "antiferromagnetic"}, "notes_on_the_results": {"notes": ["The remaining notes are on the crystal's structure and ground state.", "The crystal lies 45 meV per atom above another structure of this formula, a measured one (COD 9008854) in space group F-43m.", "In its magnetic order, a distortion strains the crystal by up to 0.4%, which is averaged out in the structure that is given.", "Without a U, the gap in r²SCAN of a compound with moments on an open d shell can be several times too narrow."]}, "run_times": {"this_property": ["Our DFT code, r²SCAN single point with Bader charges (4 atoms, 500 k-points, spin-polarised): 6 s on 4 vCPUs (AMD EPYC)."]}}